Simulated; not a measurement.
{"material": "amorphous SiO₂/largely crystalline HfO₂ with an oxide layer of 50% Al and 50% Ba", "family": "dipole layers between amorphous silica and largely crystalline hafnia", "design": {"dopant": "Ba", "codopant": "Al", "share": 50}, "added_cations_1e14_per_cm2": {"Al": 3.63, "Ba": 3.63}, "method": "Learned potentials made this structure. NEP89 quenched the two films, and PET-MAD relaxed them, and then, with every mass set to 25 u, melted the middle of the stack at 5000 K, held it at 3200 K for 4.5 ps, cooled it to 1400 K in 9 ps and then to 100 K, and relaxed it. r²SCAN at 500 eV (PAW, Γ point, dipole correction) then relaxed it for up to 12 steps, towards 0.12 eV/Å. Atoms tagged 0 stayed where the potentials put them, and those tagged 2 moved as one body. The undoped stacks' and crystalline oxides' values were calculated beforehand in the DFT code, with the same PAW files. A threshold shift is the vacuum step of a blank, which is the same stack with a layer of HfO₂, less this stack's.", "check_against_measurements": "This method missed its check: for six elements, differences between mean shifts were 0.32 V off, where 0.25 was allowed and predicting no change gives 0.44. That supports a large change's direction, and not its size. The other quantities are unchecked. Measured with Al alone, in other stacks: +40 mV for each 10¹⁴/cm² (Suarez-Segovia et al., IEEE Electron Device Letters), and +0.12 V for 0.56 nm of its oxide (Zheng et al., IEEE Transactions on Electron Devices, 2022). No measured shift was compared for Ba.", "limits": "There is no silicon channel, gate metal or fixed charge, and the layer was put at the interface by hand. The potentials have no explicit long-range electrostatics. PET-MAD's energies favour large dipoles more than r²SCAN's do, so it probably exaggerates differences between layers. The slab's free faces can set its gap. The melt's height is fixed by an assumed volume for each oxide, which the added thickness mostly repeats.", "note": "This is one small glass. Its step scatters from glass to glass by 0.6 to 1.2 V, depending on the layer, so only the mean of many is a prediction. A state's shares are as the DFT code divides it among the atoms, and another division would give other shares.", "zero_of_the_shifts": "The blank only adds HfO₂ to HfO₂, which should shift nothing, yet its vacuum step lies 0.26 ± 0.05 V from that of the stack with no layer, for an unknown cause. So the zero of these shifts is unsure by about that much, and those from the blank were mostly more negative than the measured ones.", "threshold_shift_of_all_cells_V": {"mean": -0.695, "standard_error": 0.081, "cells": 128, "mean_from_the_stack_with_no_layer": -0.43}, "r2SCAN": {"vacuum_step_hafnia_less_silica_eV": -1.005, "slab_gap_eV": 4.493, "highest_filled_state_shares": {"O": 0.94, "Si": 0.0, "Hf": 0.04, "Al": 0.0, "Ba": 0.02}, "lowest_empty_state_shares": {"O": 0.4, "Si": 0.0, "Hf": 0.59, "Al": 0.0, "Ba": 0.0}, "threshold_shift_V": -0.417, "largest_force_left_eV_per_angstrom": 0.091, "dopants": {"Al": {"effective_coordination_number": 4.17, "oxygen_bond_angstrom": 1.79, "share_of_its_oxygens_on_Si": 0.33, "share_of_its_oxygens_on_Hf": 0.6}, "Ba": {"effective_coordination_number": 5.93, "oxygen_bond_angstrom": 2.748, "share_of_its_oxygens_on_Si": 0.45, "share_of_its_oxygens_on_Hf": 0.55}}, "Si_O_Si_bridges": 44, "oxygens_on_one_Si": 8, "O_O_bonds": 0}, "structure_from_the_learned_potentials": {"cell_angstrom": [10.5, 10.5, 29.0], "elements": "O O Si O O O O O O Si Si O Si Si Si O O O Si O O O Si O O O Si Si O O Si O O O Si O Si O O Si O O O O O Si O Si O Si Si O O Si Si Si O O O O O Si O O O O Si Si O O O O Hf Hf O Hf O O Hf O Hf O O Hf Hf O Hf O Hf O O O O O O Hf O O O O O Hf O Hf O O Hf Hf O O Hf O O O O O O O O O Hf O O O O Hf O O Hf Hf Hf O O Hf O Hf Hf O O O O O Hf O O O Al O O O O Al Ba O Ba Ba Al O O Ba Al O", "tags": "100001000111110101000100000111101001000111011101100111001001000100101010111212121111222121222211111122111121212122212122121122121111222222221122111111111111111111", "positions_angstrom": [[5.378, 4.543, 10.301], [2.27, 1.735, 8.497], [4.449, 5.534, 6.3], [8.019, 7.15, 5.307], [8.524, 3.012, 6.532], [0.339, 4.56, 10.636], [5.318, 6.712, 5.559], [0.569, 9.319, 8.747], [6.514, 10.289, 7.797], [2.906, 0.748, 9.685], [2.287, 7.212, 11.934], [5.818, 8.733, 9.884], [0.822, 1.01, 11.966], [0.515, 9.083, 13.748], [6.81, 8.898, 8.615], [8.228, 2.445, 13.527], [5.598, 1.404, 5.934], [8.317, 9.127, 9.27], [6.651, 0.181, 6.199], [6.735, 7.722, 7.505], [9.37, 0.597, 7.951], [1.714, 8.192, 13.087], [8.494, 4.187, 7.644], [1.124, 5.967, 8.423], [9.398, 8.479, 6.998], [2.342, 7.92, 7.276], [1.857, 1.486, 6.91], [9.855, 3.312, 10.272], [4.282, 1.207, 10.431], [2.281, 5.695, 12.578], [7.494, 3.055, 12.24], [7.057, 4.287, 8.345], [4.736, 5.14, 12.873], [2.818, 5.676, 6.206], [5.484, 4.293, 8.689], [3.445, 3.24, 11.731], [4.62, 2.615, 6.432], [8.17, 0.663, 5.762], [8.886, 5.684, 7.228], [5.298, 8.213, 11.369], [1.091, 9.792, 15.065], [6.187, 6.799, 11.416], [1.88, 10.378, 6.678], [3.734, 7.721, 11.41], [0.009, 1.962, 10.925], [0.327, 6.041, 9.856], [4.791, 5.529, 7.895], [3.26, 4.441, 12.799], [5.781, 9.09, 12.586], [1.972, 9.331, 7.911], [1.638, 6.504, 6.956], [8.358, 3.149, 10.891], [0.017, 10.156, 12.563], [5.855, 5.259, 11.685], [9.27, 1.555, 6.628], [6.573, 7.714, 5.885], [9.359, 6.599, 9.893], [0.367, 1.914, 6.351], [4.869, 4.063, 5.7], [6.06, 2.324, 11.984], [4.868, 2.918, 8.034], [9.285, 6.987, 6.346], [3.149, 9.836, 8.903], [7.142, 4.648, 12.461], [9.59, 3.572, 8.672], [6.321, 9.27, 5.413], [4.481, 1.943, 11.871], [9.541, 9.507, 8.254], [1.965, 0.433, 10.972], [3.066, 2.214, 6.112], [1.244, 7.102, 10.733], [0.346, 6.641, 5.954], [4.927, 4.44, 19.572], [8.394, 4.573, 19.577], [1.015, 0.344, 17.845], [3.165, 0.878, 22.156], [6.697, 0.597, 20.005], [8.414, 9.97, 21.677], [4.94, 9.621, 19.466], [6.663, 7.565, 23.69], [10.114, 1.983, 18.232], [8.426, 0.588, 17.992], [10.122, 5.904, 20.11], [6.667, 1.896, 18.31], [10.164, 6.126, 22.167], [3.16, 4.752, 23.64], [8.418, 3.461, 23.263], [5.228, 5.668, 17.949], [4.916, 8.713, 23.261], [1.09, 6.005, 18.14], [1.416, 7.242, 21.874], [4.913, 1.997, 21.87], [4.915, 7.244, 21.872], [3.162, 10.002, 23.624], [6.684, 5.893, 20.019], [8.531, 9.886, 19.604], [9.93, 8.314, 16.892], [1.981, 8.553, 17.712], [10.174, 0.662, 20.027], [6.923, 8.634, 19.348], [10.163, 7.564, 23.69], [3.165, 6.125, 22.167], [4.944, 0.504, 18.015], [1.409, 4.487, 19.558], [3.22, 8.581, 19.876], [10.17, 3.404, 19.747], [6.664, 6.128, 22.164], [3.21, 1.893, 18.09], [10.168, 2.312, 23.683], [4.904, 3.048, 17.941], [8.415, 8.716, 23.262], [3.118, 5.938, 16.386], [8.42, 4.72, 21.684], [1.419, 1.996, 21.865], [1.41, 9.968, 21.676], [3.162, 3.335, 19.687], [6.667, 10.008, 23.633], [3.041, 0.636, 19.813], [4.92, 9.969, 21.678], [10.169, 4.754, 23.641], [1.549, 9.663, 19.561], [3.164, 2.308, 23.69], [8.567, 6.14, 18.153], [7.229, 7.67, 16.209], [4.91, 4.718, 21.684], [4.914, 3.461, 23.265], [10.165, 8.574, 19.477], [6.665, 4.755, 23.635], [3.212, 6.959, 18.051], [6.676, 7.079, 18.081], [8.391, 1.519, 15.304], [4.875, 8.223, 17.896], [8.413, 7.245, 21.873], [10.166, 0.877, 22.157], [6.664, 2.314, 23.686], [1.415, 8.712, 23.261], [6.664, 0.879, 22.158], [3.167, 7.562, 23.693], [10.164, 10.006, 23.632], [8.416, 1.996, 21.87], [9.735, 8.121, 14.131], [1.422, 3.089, 17.927], [1.417, 3.46, 23.263], [1.415, 4.716, 21.682], [4.085, 1.264, 13.304], [9.991, 2.193, 16.174], [10.121, 6.993, 18.589], [3.139, 1.692, 16.012], [8.14, 10.084, 15.126], [6.686, 1.939, 16.15], [6.625, 3.331, 19.819], [0.833, 9.427, 16.741], [8.584, 8.028, 11.696], [3.201, 5.848, 19.854], [0.98, 4.78, 15.82], [5.125, 4.368, 15.706], [2.752, 1.923, 14.322], [8.339, 3.171, 18.057], [1.335, 1.737, 13.3], [5.358, 9.961, 15.136], [8.689, 8.475, 15.629], [2.926, 3.748, 14.224]]}, "structure_after_r2SCAN": {"cell_angstrom": [10.5, 10.5, 29.0], "elements": "O O Si O O O O O O Si Si O Si Si Si O O O Si O O O Si O O O Si Si O O Si O O O Si O Si O O Si O O O O O Si O Si O Si Si O O Si Si Si O O O O O Si O O O O Si Si O O O O Hf Hf O Hf O O Hf O Hf O O Hf Hf O Hf O Hf O O O O O O Hf O O O O O Hf O Hf O O Hf Hf O O Hf O O O O O O O O O Hf O O O O Hf O O Hf Hf Hf O O Hf O Hf Hf O O O O O Hf O O O Al O O O O Al Ba O Ba Ba Al O O Ba Al O", "tags": "100001000111110101000100000111101001000111011101100111001001000100101010111212121111222121222211111122111121212122212122121122121111222222221122111111111111111111", "positions_angstrom": [[5.417, 4.547, 10.286], [2.27, 1.735, 8.497], [4.449, 5.534, 6.3], [8.019, 7.15, 5.307], [8.524, 3.012, 6.532], [0.322, 4.618, 10.635], [5.318, 6.712, 5.559], [0.569, 9.319, 8.747], [6.514, 10.289, 7.797], [2.955, 0.768, 9.646], [2.343, 7.22, 11.845], [5.796, 8.737, 9.841], [0.837, 1.101, 11.861], [0.662, 9.191, 13.54], [6.81, 8.898, 8.615], [8.387, 2.427, 13.335], [5.598, 1.404, 5.934], [8.312, 9.14, 9.26], [6.651, 0.181, 6.199], [6.735, 7.722, 7.505], [9.37, 0.597, 7.951], [1.876, 8.278, 12.967], [8.494, 4.187, 7.644], [1.124, 5.967, 8.423], [9.398, 8.479, 6.998], [2.342, 7.92, 7.276], [1.857, 1.486, 6.91], [9.841, 3.375, 10.258], [4.353, 1.236, 10.329], [2.258, 5.711, 12.522], [7.514, 3.076, 12.182], [7.057, 4.287, 8.345], [4.71, 5.264, 12.736], [2.818, 5.676, 6.206], [5.484, 4.293, 8.689], [3.49, 3.29, 11.613], [4.62, 2.615, 6.432], [8.17, 0.663, 5.762], [8.886, 5.684, 7.228], [5.334, 8.201, 11.324], [1.235, 10.047, 14.759], [6.284, 6.818, 11.357], [1.88, 10.378, 6.678], [3.803, 7.642, 11.307], [-0.033, 1.992, 10.826], [0.316, 6.092, 9.848], [4.791, 5.529, 7.895], [3.284, 4.475, 12.691], [5.826, 9.095, 12.517], [1.972, 9.331, 7.911], [1.638, 6.504, 6.956], [8.326, 3.284, 10.82], [0.072, 10.202, 12.367], [5.904, 5.296, 11.635], [9.27, 1.555, 6.628], [6.573, 7.714, 5.885], [9.358, 6.674, 9.886], [0.367, 1.914, 6.351], [4.869, 4.063, 5.7], [6.088, 2.33, 11.941], [4.868, 2.918, 8.034], [9.285, 6.987, 6.346], [3.149, 9.836, 8.903], [7.102, 4.64, 12.524], [9.59, 3.572, 8.672], [6.321, 9.27, 5.413], [4.508, 1.974, 11.77], [9.541, 9.507, 8.254], [2.02, 0.527, 10.929], [3.066, 2.214, 6.112], [1.27, 7.15, 10.677], [0.346, 6.641, 5.954], [5.166, 4.849, 19.18], [8.686, 4.985, 19.169], [1.21, 0.704, 17.511], [3.453, 1.344, 21.732], [7.032, 1.036, 19.591], [8.702, 10.436, 21.253], [5.256, 10.015, 19.086], [6.951, 8.031, 23.266], [10.428, 2.421, 17.824], [8.71, 0.992, 17.493], [10.422, 6.347, 19.69], [6.92, 2.328, 17.926], [10.452, 6.592, 21.743], [3.448, 5.218, 23.217], [8.706, 3.927, 22.839], [5.438, 6.082, 17.562], [5.204, 9.179, 22.837], [1.382, 6.441, 17.72], [1.704, 7.708, 21.451], [5.201, 2.462, 21.446], [5.203, 7.71, 21.448], [3.45, 10.468, 23.2], [6.955, 6.336, 19.601], [8.836, 10.335, 19.182], [10.157, 8.638, 16.637], [2.279, 8.963, 17.323], [10.392, 1.143, 19.62], [7.223, 9.072, 18.912], [10.451, 8.03, 23.266], [3.453, 6.591, 21.743], [5.252, 0.908, 17.677], [1.701, 4.928, 19.151], [3.538, 8.995, 19.492], [10.465, 3.858, 19.322], [6.952, 6.594, 21.74], [3.481, 2.266, 17.747], [10.456, 2.777, 23.26], [5.138, 3.454, 17.542], [8.703, 9.182, 22.838], [3.398, 6.412, 15.894], [8.708, 5.186, 21.26], [1.707, 2.462, 21.441], [1.698, 10.433, 21.253], [3.429, 3.753, 19.348], [6.955, 10.474, 23.209], [3.303, 1.05, 19.426], [5.208, 10.434, 21.254], [10.457, 5.22, 23.217], [1.858, 10.038, 19.193], [3.453, 2.774, 23.266], [8.842, 6.532, 17.772], [7.443, 7.832, 15.822], [5.198, 5.184, 21.26], [5.202, 3.927, 22.841], [10.462, 9.002, 19.125], [6.953, 5.22, 23.211], [3.49, 7.346, 17.597], [6.917, 7.446, 17.742], [8.65, 1.689, 15.175], [5.158, 8.644, 17.475], [8.701, 7.711, 21.449], [10.454, 1.342, 21.733], [6.952, 2.78, 23.262], [1.703, 9.177, 22.838], [6.952, 1.345, 21.734], [3.455, 8.028, 23.269], [10.452, 10.472, 23.208], [8.704, 2.462, 21.446], [9.942, 8.178, 13.964], [1.739, 3.51, 17.519], [1.705, 3.926, 22.839], [1.703, 5.182, 21.258], [4.051, 1.268, 13.151], [10.294, 2.576, 15.789], [10.39, 7.426, 18.188], [3.296, 1.678, 15.807], [8.388, 10.267, 14.875], [6.904, 2.286, 15.817], [6.891, 3.782, 19.405], [1.042, 9.791, 16.446], [8.562, 8.173, 11.7], [3.472, 6.276, 19.433], [1.166, 5.254, 15.404], [5.452, 4.802, 15.334], [2.761, 1.98, 14.186], [8.62, 3.574, 17.658], [1.331, 1.883, 13.16], [5.487, 10.225, 15.036], [8.901, 8.674, 15.376], [3.035, 3.792, 14.13]]}, "run_times": ["melt and quench of 2 cells with the learned potential PET-MAD, 64 runs (162 atoms): 2,515 to 5,271 s each on 4 vCPUs (AMD EPYC, Intel Xeon).", "r²SCAN relaxation, 128 runs (162 atoms): 84 to 915 s each on 16 vCPUs (AMD EPYC, Intel Xeon).", "HSE06 single point, 4 runs (162 atoms): 379 to 1,149 s each on 16 vCPUs (AMD EPYC, Intel Xeon)."]}